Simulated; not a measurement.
{"formula": "TiFeRuSi", "space_group": "F-43m", "property": "band gap", "method": {"name": "HSE06, without phonons or spin–orbit coupling, but for the values that name the coupling", "program": "dft", "known_error": "In our tests on eight compounds of Cr, Fe, Co or Ni without moments, HSE06's gap was always wider than the measured one, by 0.5 to 2.3 eV, about as much as it lay above plain r²SCAN's."}, "notes": ["In our tests on eight semiconductors of Ru or Ir, HSE06's gaps were 0.3 eV wider than measured on average, and r²SCAN's were the nearer in six.", "The remaining notes are on the crystal's structure and ground state.", "r²SCAN puts the magnetic metals Cr, Fe and Co too low in energy beside many of their compounds, so one that has been made can seem unstable, most of all where that element is among its competing phases."], "structure": {"cell": {"a": 5.821}, "sites": [["Ti", "4a", 0, 0, 0], ["Fe", "4c", 0.25, 0.25, 0.25], ["Ru", "4d", 0.75, 0.75, 0.75], ["Si", "4b", 0.5, 0.5, 0.5]], "relaxed_in": "r²SCAN", "starting_structure": "a calculated one from the Open Quantum Materials Database"}, "values": {"band_gap_eV": 1.37, "gap_type": "indirect", "valence_top_at": "Γ", "conduction_bottom_at": "X", "least_direct_gap_eV": 1.77, "least_direct_gap_at": "Γ", "band_gap_with_spin_orbit_eV": 1.36}, "ground_state": {"method": "r²SCAN", "program": "dft", "energy_above_hull_meV_per_atom": 39, "band_gap_eV": 0.59, "magnetic_order": "none"}, "notes_on_the_results": {"notes": ["The gap with spin–orbit coupling is HSE06's, less the 0.01 eV that the coupling takes from the gap in r²SCAN on this structure."]}, "run_times": {"this_property": ["HSE06 single point with band energies (4 atoms, 7×7×7 k-mesh, bands at 3 k-points): 15 s on 16 vCPUs (AMD EPYC).", "r²SCAN+SOC single point with band energies (4 atoms, 7×7×7 k-mesh, with a search for the band edges over many further k-points): 12 s on 4 vCPUs (AMD EPYC).", "Together these used 4.8 vCPU-minutes.", "Of these, the runs added for a study of the band edges with spin–orbit coupling (methods run: r²SCAN+SOC) used 48 vCPU-seconds.", "A calculation may also rest on runs that weren't added for it."]}}